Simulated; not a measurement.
{"formula": "LiGd2OsO6", "space_group": "P2_1/c", "property": "Mössbauer parameters", "of": {"nucleus": "189Os"}, "method": {"name": "r²SCAN", "program": "dft", "known_error": "These runs use the DFT code's usual PAW data, as the ground state did."}, "notes": ["The parameters are for atoms at rest. Velocities are for the γ ray of 36.2 keV. The coupling is eQVzz, for the ground level's tabulated quadrupole moment Q of +860 mb (Stone, IAEA, INDC(NDS)-0833, 2021).", "The hyperfine field rests on the calculated magnetic order, leaves out its orbital and dipolar parts, which can be as large, and isn't given as a value. It has hardly been tested at this nucleus, and may be several times off.", "The isomer shift is against a source of ¹⁸⁹Ir, from the density at the nucleus by a straight line that is fitted to the measured shifts of 5 sites. So few sites, none of them in an alloy, make the known error itself unsure, and three of them are complex ions, which we calculated in salts of our own choice. We haven't compared this nucleus's calculated couplings with measured ones.", "Spin–orbit coupling is left out, which can move the gradients at and beside Gd and Os. In our tests it moved some heavy elements' by next to nothing, and Bi's in Bi₂Se₃ by over half.", "The gradients are those of the magnetic state, whose order, uneven filling of the orbitals or slight distortion can give a site a gradient or an asymmetry that the structure's symmetry forbids.", "The gradient at Os depends on how its open d shell is filled, which spin–orbit coupling, left out here, can change. In our tests on four salts of Fe with nearly degenerate d orbitals, the splittings were mostly 1.6 to 3 times too large.", "The remaining notes are on the crystal's structure and ground state.", "A non-collinear magnetic order, of which none was calculated, may be lower.", "With spin–orbit coupling a gap in r²SCAN is usually too narrow, so it needn't be nearer the real one than the gap without.", "The magnetic orders were compared without spin–orbit coupling, which is strong on Os, and can change which is lowest.", "r²SCAN can choose the wrong magnetic order, or give one to a crystal that really has none."], "caution": "The crystal's structure or ground state is in some doubt; see the notes after the results.", "values": {"sites": {"Os": {"isomer_shift_mm_per_s": -0.21, "quadrupole_coupling_mm_per_s": 2.14, "Vzz_1e21_V_per_m2": 3.01, "asymmetry": 0.58, "Vzz_axis": "at 76° to its shortest bond (to O)", "contact_hyperfine_field_T": null}}}, "structure": {"cell": {"a": 5.337, "b": 5.733, "c": 9.244, "beta": 124.49}, "sites": [["Li", "2a", 0, 0, 0], ["Gd", "4e", 0.2293, 0.0759, 0.7486], ["Os", "2d", 0.5, 0, 0.5], ["O", "4e", 0.1461, 0.182, 0.448], ["O", "4e", 0.2658, 0.708, 0.4409], ["O", "4e", 0.366, 0.0381, 0.2553]], "relaxed_in": "r²SCAN", "starting_structure": "a guess, made by putting other elements into another crystal's structure, and relaxing or resizing it with learned potentials"}, "ground_state": {"method": "r²SCAN", "program": "dft", "energy_above_hull_meV_per_atom": 0, "magnetic_order": "antiferromagnetic", "kind_of_order_is_decided_in_this_method": false}, "notes_on_the_results": {"notes": ["At Os the calculation gives a contact hyperfine field of size 101.7 T.", "By Löwdin's projections in the DFT code, Os's d orbitals hold 5.75 electrons, and dxy + dx²−y² − (dxz + dyz)/2 − dz² is 0.00, with z along the axis of Vzz. These counts move charge from anions to cations, so they compare only between sites with like neighbours, and to about 0.03 electron. A positive imbalance makes Vzz more positive, but uneven p orbitals, which aren't counted, often outweigh it.", "The remaining notes are on the crystal's structure and ground state.", "In rougher runs, whose k-points may differ, another magnetic order lies only 2.3 meV per Gd or Os atom above the one that is given, and has a gap in r²SCAN that is about 0.3 eV narrower.", "The ground state's band edges weren't searched for again with spin–orbit coupling, so its gap with that may be too wide.", "Without a U, the gap in r²SCAN of a compound with moments on an open d shell can be several times too narrow."]}, "run_times": {"this_property": ["r²SCAN single point with electric field gradients (40 atoms, 96 k-points, spin-polarised): 84 s on 16 vCPUs (Intel Xeon).", "r²SCAN single point (40 atoms, 96 k-points, spin-polarised): 3.1 min on 16 vCPUs (Intel Xeon).", "Together these used 71 vCPU-minutes."]}}